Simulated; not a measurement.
{"formula": "Sr2Sb2O2S3", "space_group": "C2/m", "property": "large polarons", "method": {"name": "r²SCAN, by Fröhlich's model and Feynman's solution of it, from the band masses, the Born charges and the vibrations at Γ", "program": "dft", "known_error": "In our tests on six simple semiconductors and halides, the electrons' coupling lay within 20% of the value that follows from measurements in five (listed by Devreese, arXiv:cond-mat/0004497) and was half of it in CuCl (whose measured phonon we took from memory), and holes, edges of d or f bands and compounds of Pb, Bi or Po weren't tested."}, "notes": ["The values leave out spin–orbit coupling.", "The remaining notes are on the crystal's structure and ground state.", "The gap in r²SCAN is typically 20 to 30% too narrow, by our tests."], "caution": "Some of these results are doubtful; see the notes after them.", "structure": {"cell": {"a": 13.006, "b": 3.904, "c": 9.479, "beta": 124.6}, "sites": [["Sr", "4i", 0.0933, 0, 0.3881], ["Sb", "4i", 0.3079, 0, 0.8576], ["O", "4i", 0.3151, 0, 0.6581], ["S", "2a", 0, 0, 0], ["S", "4i", 0.3661, 0, 0.2988]], "relaxed_in": "r²SCAN", "starting_structure": "a calculated one, made by putting other elements into a structure from the Materials Project or the Crystallography Open Database and relaxing it with the learned potential PET-OMat"}, "values": {"electron_frohlich_coupling": null, "electron_polaron_binding_meV": null, "electron_polaron_mass_m_e": null, "hole_frohlich_coupling": null, "hole_polaron_binding_meV": null, "hole_polaron_mass_m_e": null, "mean_longitudinal_polar_phonon_meV": null}, "ground_state": {"method": "r²SCAN", "program": "dft", "energy_above_hull_meV_per_atom": 5, "magnetic_order": "none"}, "notes_on_the_results": {"notes": ["A vibration at Γ is imaginary, at 75i cm⁻¹, so the crystal would distort. That vibration's kinetic energy is 54% S and 42% Sb. The model can't be solved with that vibration. ε∞, which doesn't depend on the vibrations, is 7.85."]}, "run_times": {"this_property": ["r²SCAN DFPT Γ-point phonons, permittivity and Born charges with their ground state (9 atoms, 120 k-points, further k-points of its own for the field's response): 53 s on 16 vCPUs (AMD EPYC).", "r²SCAN single point with band energies, 5 runs (9 atoms, 48 k-points): from 7 s (bands at 11 k-points) to 16 s (bands at 105 k-points) on 4 vCPUs (AMD EPYC), summing to 51 s.", "Together these used 18 vCPU-minutes."]}}